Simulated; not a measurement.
{"material": "amorphous SiO₂/largely crystalline HfO₂ with an oxide layer of 50% Ba and 50% La", "family": "dipole layers between amorphous silica and largely crystalline hafnia", "design": {"dopant": "Ba", "codopant": "La", "share": 50}, "added_cations_1e14_per_cm2": {"Ba": 3.63, "La": 3.63}, "method": "Learned potentials made this structure. NEP89 quenched the two films, and PET-MAD relaxed them, and then, with every mass set to 25 u, melted the middle of the stack at 5000 K, held it at 3200 K for 4.5 ps, cooled it to 1400 K in 9 ps and then to 100 K, and relaxed it. r²SCAN at 500 eV (PAW, Γ point, dipole correction) then relaxed it for up to 12 steps, towards 0.12 eV/Å. Atoms tagged 0 stayed where the potentials put them, and those tagged 2 moved as one body. The undoped stacks' and crystalline oxides' values were calculated beforehand in the DFT code, with the same PAW files. A threshold shift is the vacuum step of a blank, which is the same stack with a layer of HfO₂, less this stack's.", "check_against_measurements": "This method missed its check: for six elements, differences between mean shifts were 0.32 V off, where 0.25 was allowed and predicting no change gives 0.44. That supports a large change's direction, and not its size. The other quantities are unchecked. No measured shift was compared for Ba.", "limits": "There is no silicon channel, gate metal or fixed charge, and the layer was put at the interface by hand. The potentials have no explicit long-range electrostatics. PET-MAD's energies favour large dipoles more than r²SCAN's do, so it probably exaggerates differences between layers. The slab's free faces can set its gap. The melt's height is fixed by an assumed volume for each oxide, which the added thickness mostly repeats.", "note": "This is one small glass. Its step scatters from glass to glass by 0.6 to 1.2 V, depending on the layer, so only the mean of many is a prediction. A state's shares are as the DFT code divides it among the atoms, and another division would give other shares.", "zero_of_the_shifts": "The blank only adds HfO₂ to HfO₂, which should shift nothing, yet its vacuum step lies 0.26 ± 0.05 V from that of the stack with no layer, for an unknown cause. So the zero of these shifts is unsure by about that much, and those from the blank were mostly more negative than the measured ones.", "threshold_shift_of_all_cells_V": {"mean": -1.017, "standard_error": 0.071, "cells": 128, "mean_from_the_stack_with_no_layer": -0.752}, "r2SCAN": {"vacuum_step_hafnia_less_silica_eV": -0.134, "slab_gap_eV": 3.886, "highest_filled_state_shares": {"O": 0.94, "Si": 0.0, "Hf": 0.03, "La": 0.01, "Ba": 0.02}, "lowest_empty_state_shares": {"O": 0.67, "Si": 0.3, "Hf": 0.0, "La": 0.01, "Ba": 0.02}, "threshold_shift_V": -1.696, "largest_force_left_eV_per_angstrom": 0.086, "dopants": {"Ba": {"effective_coordination_number": 5.27, "oxygen_bond_angstrom": 2.678, "share_of_its_oxygens_on_Si": 0.56, "share_of_its_oxygens_on_Hf": 0.56}, "La": {"effective_coordination_number": 5.31, "oxygen_bond_angstrom": 2.443, "share_of_its_oxygens_on_Si": 0.58, "share_of_its_oxygens_on_Hf": 0.42}}, "Si_O_Si_bridges": 41, "oxygens_on_one_Si": 14, "O_O_bonds": 0}, "structure_from_the_learned_potentials": {"cell_angstrom": [10.5, 10.5, 30.0], "elements": "O O Si O O Si O O O O Si Si O Si O O Si Si Si O Si O O O Si Si O O O O Si Si O O O O Si O O O O O Si O Si Si O Si O O O O Si O O O O O O O O Si O Si Si Si O O Si O O O O O Hf O O O O O O Hf Hf Hf Hf O Hf Hf O O O O O O O Hf O Hf O O O O O O Hf O Hf Hf O O Hf O Hf O O O O O Hf Hf Hf O O Hf O O O Hf O O O Hf Hf O O Hf O O O O Hf Hf O O La O O O La Ba O Ba O O Ba O O La La Ba O O", "tags": "100111001101111001110010100101000110100000010100001100010110011111110101211221212111122111112222212112211222112221221111111122221112212212112222111111111111111111", "positions_angstrom": [[8.342, 6.787, 10.145], [4.109, 6.675, 7.601], [1.584, 4.051, 8.124], [1.452, 10.364, 14.397], [1.488, 3.582, 12.269], [1.49, 2.857, 10.782], [2.352, 7.379, 5.848], [8.678, 5.124, 7.741], [4.748, 0.248, 10.479], [9.227, 3.485, 15.45], [1.629, 8.667, 6.568], [9.022, 8.205, 10.76], [2.11, 8.575, 12.814], [1.659, 8.635, 9.763], [7.04, 1.094, 17.744], [1.655, 8.47, 8.194], [7.398, 9.168, 8.657], [2.75, 7.217, 12.086], [6.514, 0.858, 16.207], [0.254, 1.82, 10.792], [3.836, 0.393, 6.426], [2.869, 3.189, 7.656], [1.521, 6.168, 12.136], [0.127, 3.354, 7.96], [0.781, 4.945, 12.875], [7.943, 5.652, 6.377], [7.91, 9.407, 5.557], [2.187, 10.163, 9.978], [6.96, 10.434, 7.737], [2.71, 7.648, 10.488], [5.672, 6.67, 8.021], [6.789, 10.482, 6.116], [5.194, 10.15, 5.876], [3.441, 0.338, 12.819], [4.117, 6.863, 12.815], [5.534, 3.272, 6.782], [2.8, 9.715, 13.801], [0.074, 8.82, 6.08], [6.182, 8.06, 8.716], [6.534, 6.389, 6.689], [7.602, 4.289, 5.505], [2.514, 9.981, 6.174], [3.943, 3.288, 6.426], [9.406, 1.481, 13.435], [9.007, 8.393, 6.283], [8.583, 2.461, 14.409], [3.984, 0.674, 8.031], [2.973, 6.073, 6.595], [8.116, 2.613, 7.408], [3.692, 1.853, 5.672], [8.302, 3.935, 9.726], [1.562, 4.151, 9.746], [9.042, 3.619, 8.255], [3.614, 4.779, 5.772], [7.008, 1.477, 5.472], [2.868, 2.065, 10.286], [8.846, 6.849, 5.73], [7.735, 3.444, 13.333], [0.096, 8.501, 10.266], [8.65, 8.45, 7.881], [5.913, 5.393, 8.989], [3.438, 0.687, 9.626], [7.071, 5.146, 11.586], [8.083, 4.998, 12.911], [4.94, 0.4, 12.138], [7.406, 5.393, 10.015], [9.083, 8.616, 12.288], [5.566, 1.845, 12.395], [7.038, 2.917, 6.242], [8.049, 9.453, 10.1], [1.665, 5.462, 7.346], [3.747, 9.074, 14.916], [0.477, 5.944, 24.522], [9.033, 4.16, 18.777], [2.948, 4.003, 20.32], [8.117, 7.685, 22.513], [5.397, 0.689, 22.708], [9.173, 7.76, 18.797], [8.162, 2.433, 24.468], [4.224, 9.363, 20.874], [0.472, 2.444, 24.527], [1.639, 4.305, 16.162], [2.993, 7.796, 20.281], [10.3, 5.955, 19.074], [4.95, 5.722, 17.901], [0.47, 9.446, 24.528], [6.869, 4.184, 24.095], [7.873, 7.823, 20.357], [6.87, 2.218, 20.051], [9.766, 0.735, 19.033], [6.995, 9.651, 19.968], [5.838, 9.682, 12.667], [8.117, 4.182, 22.51], [8.161, 9.43, 24.474], [5.396, 4.189, 22.705], [1.619, 7.695, 24.099], [0.147, 0.692, 22.711], [3.262, 0.677, 20.387], [2.867, 7.7, 22.512], [6.097, 4.119, 16.931], [0.859, 9.453, 17.356], [8.117, 0.681, 22.515], [5.396, 7.692, 22.707], [9.3, 2.528, 20.888], [5.601, 2.591, 18.352], [0.144, 7.694, 22.712], [4.281, 2.44, 22.994], [6.868, 7.685, 24.098], [7.421, 1.564, 15.08], [4.17, 2.477, 20.949], [1.617, 0.694, 24.102], [8.166, 5.929, 24.468], [9.532, 2.439, 22.997], [6.179, 4.548, 19.374], [5.72, 2.438, 24.522], [2.913, 9.446, 24.473], [5.957, 6.834, 16.575], [3.874, 3.804, 18.577], [7.782, 4.06, 20.382], [0.16, 9.292, 19.102], [0.102, 2.655, 19.144], [1.044, 4.518, 19.785], [4.361, 0.837, 18.746], [8.185, 0.698, 20.337], [2.868, 4.192, 22.509], [2.918, 5.944, 24.463], [2.915, 2.447, 24.471], [9.534, 5.938, 22.996], [1.876, 9.724, 20.039], [8.933, 5.929, 20.767], [3.826, 7.567, 18.482], [9.53, 9.441, 23.0], [6.866, 0.684, 24.099], [6.375, 9.762, 15.948], [5.724, 5.938, 24.519], [4.285, 5.941, 22.991], [1.812, 2.092, 20.009], [0.146, 4.189, 22.711], [3.704, 5.9, 20.761], [9.351, 9.415, 20.906], [1.622, 4.192, 24.097], [4.28, 9.442, 22.998], [5.719, 9.437, 24.526], [2.867, 0.698, 22.516], [0.223, 10.469, 12.417], [1.126, 7.356, 19.629], [5.105, 1.685, 16.305], [6.401, 7.14, 19.287], [5.643, 9.097, 18.15], [1.773, 7.62, 16.025], [2.638, 3.008, 15.214], [2.514, 0.939, 16.611], [3.204, 5.485, 16.676], [7.602, 5.969, 14.1], [7.754, 1.669, 11.237], [9.666, 5.022, 12.501], [0.894, 2.869, 17.385], [5.846, 8.021, 14.22], [8.117, 5.228, 16.423], [4.877, 3.496, 14.321], [0.046, 5.768, 17.125], [0.962, 5.187, 14.457]]}, "structure_after_r2SCAN": {"cell_angstrom": [10.5, 10.5, 30.0], "elements": "O O Si O O Si O O O O Si Si O Si O O Si Si Si O Si O O O Si Si O O O O Si Si O O O O Si O O O O O Si O Si Si O Si O O O O Si O O O O O O O O Si O Si Si Si O O Si O O O O O Hf O O O O O O Hf Hf Hf Hf O Hf Hf O O O O O O O Hf O Hf O O O O O O Hf O Hf Hf O O Hf O Hf O O O O O Hf Hf Hf O O Hf O O O Hf O O O Hf Hf O O Hf O O O O Hf Hf O O La O O O La Ba O Ba O O Ba O O La La Ba O O", "tags": "100111001101111001110010100101000110100000010100001100010110011111110101211221212111122111112222212112211222112221221111111122221112212212112222111111111111111111", "positions_angstrom": [[8.283, 6.719, 10.154], [4.109, 6.675, 7.601], [1.584, 4.051, 8.124], [1.3, 10.145, 14.27], [1.367, 3.377, 12.206], [1.438, 2.725, 10.694], [2.352, 7.379, 5.848], [8.678, 5.124, 7.741], [4.729, 0.06, 10.434], [8.961, 3.166, 15.315], [1.629, 8.667, 6.568], [8.979, 8.118, 10.76], [1.937, 8.323, 12.736], [1.604, 8.53, 9.768], [6.728, 0.618, 17.66], [1.655, 8.47, 8.194], [7.398, 9.168, 8.657], [2.486, 6.929, 12.024], [6.263, 0.392, 16.102], [0.194, 1.716, 10.602], [3.836, 0.393, 6.426], [2.869, 3.189, 7.656], [1.171, 5.973, 12.053], [0.127, 3.354, 7.96], [0.546, 4.68, 12.79], [7.943, 5.652, 6.377], [7.91, 9.407, 5.557], [2.19, 10.031, 10.02], [6.96, 10.434, 7.737], [2.548, 7.41, 10.439], [5.672, 6.67, 8.021], [6.789, 10.482, 6.116], [5.194, 10.15, 5.876], [3.382, 0.015, 12.788], [3.79, 6.44, 12.783], [5.534, 3.272, 6.782], [2.641, 9.425, 13.744], [0.074, 8.82, 6.08], [6.182, 8.06, 8.716], [6.534, 6.389, 6.689], [7.602, 4.289, 5.505], [2.514, 9.981, 6.174], [3.943, 3.288, 6.426], [9.059, 1.278, 13.236], [9.007, 8.393, 6.283], [8.241, 2.165, 14.302], [3.984, 0.674, 8.031], [2.973, 6.073, 6.595], [8.116, 2.613, 7.408], [3.692, 1.853, 5.672], [8.278, 3.92, 9.705], [1.591, 4.079, 9.743], [9.042, 3.619, 8.255], [3.614, 4.779, 5.772], [7.008, 1.477, 5.472], [2.855, 1.946, 10.284], [8.846, 6.849, 5.73], [7.374, 3.22, 13.299], [0.03, 8.439, 10.215], [8.65, 8.45, 7.881], [5.913, 5.393, 8.989], [3.42, 0.565, 9.63], [6.927, 5.009, 11.543], [7.864, 4.738, 12.895], [4.892, -0.027, 12.11], [7.355, 5.342, 10.017], [9.074, 8.479, 12.287], [5.602, 1.35, 12.481], [7.038, 2.917, 6.242], [8.032, 9.41, 10.114], [1.665, 5.462, 7.346], [3.479, 8.72, 14.905], [-0.026, 5.36, 24.33], [8.589, 3.62, 18.605], [2.498, 3.426, 20.134], [7.614, 7.102, 22.321], [4.894, 0.106, 22.516], [8.696, 7.149, 18.594], [7.659, 1.85, 24.276], [3.743, 8.787, 20.698], [-0.031, 1.86, 24.335], [1.198, 3.785, 16.05], [2.537, 7.235, 20.077], [9.881, 5.393, 18.942], [4.517, 5.191, 17.762], [-0.033, 8.863, 24.336], [6.367, 3.601, 23.903], [7.407, 7.248, 20.157], [6.397, 1.666, 19.935], [9.35, 0.161, 18.857], [6.531, 9.069, 19.749], [5.615, 9.117, 12.52], [7.615, 3.599, 22.318], [7.659, 8.847, 24.281], [4.894, 3.606, 22.513], [1.116, 7.112, 23.907], [-0.356, 0.108, 22.519], [2.823, 0.101, 20.202], [2.364, 7.117, 22.32], [5.672, 3.637, 16.77], [0.308, 8.842, 17.086], [7.614, 0.098, 22.323], [4.894, 7.109, 22.515], [8.829, 1.948, 20.696], [5.177, 2.051, 18.22], [-0.358, 7.111, 22.52], [3.779, 1.857, 22.802], [6.365, 7.102, 23.906], [7.156, 1.224, 15.037], [3.707, 1.906, 20.765], [1.114, 0.111, 23.91], [7.664, 5.346, 24.276], [9.03, 1.856, 22.804], [5.736, 3.98, 19.209], [5.218, 1.854, 24.33], [2.41, 8.862, 24.28], [5.503, 6.35, 16.408], [3.437, 3.233, 18.395], [7.338, 3.49, 20.213], [-0.304, 8.708, 18.861], [-0.352, 2.094, 18.984], [0.591, 3.94, 19.654], [3.981, 0.277, 18.596], [7.719, 0.123, 20.098], [2.365, 3.609, 22.317], [2.415, 5.361, 24.271], [2.412, 1.864, 24.279], [9.032, 5.355, 22.804], [1.478, 9.184, 19.658], [8.468, 5.361, 20.602], [3.371, 7.046, 18.284], [9.028, 8.858, 22.807], [6.363, 0.101, 23.907], [6.191, 9.3, 15.802], [5.221, 5.355, 24.327], [3.782, 5.358, 22.798], [1.383, 1.513, 19.783], [-0.356, 3.606, 22.519], [3.252, 5.33, 20.545], [8.875, 8.838, 20.698], [1.119, 3.609, 23.905], [3.777, 8.858, 22.806], [5.217, 8.854, 24.334], [2.365, 0.115, 22.324], [0.087, 10.381, 12.36], [0.651, 6.821, 19.517], [4.795, 1.125, 16.189], [5.927, 6.56, 19.09], [5.19, 8.562, 17.923], [1.448, 7.108, 15.768], [2.2, 2.464, 15.13], [2.055, 0.43, 16.627], [2.774, 4.946, 16.565], [7.436, 5.73, 14.076], [7.55, 1.637, 11.046], [9.43, 4.656, 12.44], [0.421, 2.332, 17.235], [5.565, 7.539, 14.162], [7.7, 4.808, 16.378], [4.463, 2.945, 14.287], [-0.316, 5.253, 17.009], [0.739, 4.851, 14.364]]}, "run_times": ["melt and quench of 2 cells with the learned potential PET-MAD, 64 runs (162 atoms): 1,986 to 5,332 s each on 4 vCPUs (AMD EPYC, Intel Xeon).", "r²SCAN relaxation, 128 runs (162 atoms): 138 to 1,000 s each on 16 vCPUs (AMD EPYC, Intel Xeon).", "HSE06 single point, 4 runs (162 atoms): 457 to 751 s each on 16 vCPUs (AMD EPYC)."]}